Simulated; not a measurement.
{"formula": "Rb2PtSeS", "space_group": "Imm2", "property": "band gap", "method": {"name": "HSE06, without phonons or spin–orbit coupling, but for the values that name the coupling", "program": "dft", "known_error": "In our tests on nine compounds of Pd, Pt or Ir without moments, none an oxide, fluoride or chloride, HSE06 missed the measured gap by 0.3 eV on average, either way."}, "notes": ["HSE06's band edges were sought on its k-mesh, at points where the ground state's bands lie at or near their edges, and where its own levels pointed to a narrower gap. So a place that symmetry doesn't fix is usually taken from those bands, and is only rough.", "The change that spin–orbit coupling makes to the gap is from HSE06 made self-consistent with it.", "Coordinates of k are in the reciprocal axes of the conventional cell."], "structure": {"cell": {"a": 3.703, "b": 9.926, "c": 7.409}, "sites": [["Rb", "4d", 0, 0.1936, 0], ["Pt", "2a", 0, 0, 0.4792], ["Se", "2b", 0, 0.5, 0.2019], ["S", "2b", 0, 0.5, 0.7761]], "relaxed_in": "r²SCAN+rVV10", "starting_structure": "a calculated one from the Open Quantum Materials Database"}, "values": {"band_gap_eV": 2.23, "gap_type": "indirect", "valence_top_at": "Γ", "conduction_bottom_at": "near k = (0.26, 0, 0.5)", "least_direct_gap_eV": 2.89, "least_direct_gap_at": "zone-boundary point k = (0.5, 0.5, 0.5)", "band_gap_with_spin_orbit_eV": 2.18, "least_direct_gap_with_spin_orbit_eV": 2.79}, "ground_state": {"method": "r²SCAN+rVV10", "program": "dft", "energy_above_hull_meV_per_atom": 6, "band_gap_eV": 1.37, "band_gap_with_spin_orbit_eV": 1.32, "magnetic_order": "none"}, "run_times": {"this_property": ["HSE06 single point with band energies, 2 runs (5 atoms): 6 s (45 k-points, bands at 2 k-points) and 36 s (135 k-points, bands at 9 k-points) on 16 vCPUs.", "HSE06+SOC single point with band energies (5 atoms, 45 k-points, bands at 2 k-points): 70 s on 16 vCPUs (AMD EPYC).", "Together these used 30 vCPU-minutes."]}}